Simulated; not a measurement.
{"formula": "TlGaI4", "space_group": "P2_1/c", "property": "phonon spectrum", "method": {"name": "harmonic phonons by finite displacements in r²SCAN+rVV10", "program": "The DFT code for the forces and phonopy 4.13 for the interpolation, with our own scripts for the force constants and sums", "known_error": "In our tests of r²SCAN on insulators without moments, the highest optical frequency at Γ, without any longitudinal shift, was typically 1.3% from the measured one (91 crystals) and the entropy at 298 K 1.2% (62), with nine in ten within about 6 and 4%, but one soft polar mode was 30% too low."}, "notes": ["The force constants are from frozen waves at 8 distinct wavevectors, on a superlattice that is at least 15 Å across.", "The LO–TO splitting is from Born charges and ε∞ found by perturbation theory with r²SCAN.", "The optical frequencies at Γ are without the shift of the longitudinal modes.", "The sums over the modes are given whether or not the crystal survives to each temperature, and leave out anharmonicity and thermal expansion.", "An instability between the calculated wavevectors could be missed, as could a weak one to a uniform strain.", "The Debye temperature is that of a Debye spectrum with the same mean frequency, and can lie far from the usual one, which rests on the sound waves.", "The dispersion's lines are in the reciprocal axes of the conventional cell, and run from Γ up to the wave that doubles the primitive cell. A point with * is interpolated, which is least sure for the lowest branches, and can make a real mode imaginary. At ζ = 0 the longitudinal modes have their shift for that direction.", "Wavevectors q are in the reciprocal axes of the conventional cell.", "The vibrations are calculated without spin–orbit coupling, which can shift them with such heavy atoms.", "The remaining notes are on the crystal's structure and ground state.", "Without spin–orbit coupling, the gap in r²SCAN+rVV10 of a halide of Tl or Pb is typically about 10% too narrow.", "With spin–orbit coupling a gap in r²SCAN+rVV10 is usually too narrow, so it needn't be nearer the real one than the gap without."], "caution": "The crystal's structure or ground state is in some doubt; see the notes after the results.", "values": {"has_imaginary_modes": false, "highest_frequency_cm-1": 231, "optical_frequencies_at_gamma_cm-1": [14, 18, 18, 21, 21, 26, 27, 27, 29, 29, 33, 34, 36, 37, 38, 38, 40, 43, 43, 44, 44, 44, 46, 46, 48, 48, 49, 50, 50, 52, 55, 55, 56, 58, 64, 67, 67, 67, 68, 71, 72, 74, 75, 75, 77, 77, 77, 80, 80, 80, 81, 82, 86, 141, 142, 142, 143, 214, 214, 215, 216, 216, 220, 221, 222, 222, 223, 224, 227], "highest_longitudinal_frequency_at_gamma_cm-1": 231, "frequencies_at_zone_boundary_cm-1": {"q = (0, 0, 1/2)": [9, 9, 11, 11, 19, 19, 21, 21, 24, 24, 27, 27, 31, 31, 36, 36, 37, 37, 40, 40, 42, 42, 44, 44, 45, 45, 47, 47, 48, 48, 52, 52, 53, 53, 56, 56, 60, 60, 67, 67, 68, 68, 71, 71, 75, 75, 77, 77, 78, 78, 79, 79, 80, 80, 86, 86, 141, 141, 142, 142, 213, 213, 217, 217, 219, 219, 222, 222, 223, 223, 228, 228], "q = (1/2, 0, 0)": [11, 15, 17, 17, 19, 21, 21, 25, 26, 27, 27, 28, 32, 34, 35, 35, 36, 36, 38, 39, 39, 40, 42, 42, 43, 43, 44, 46, 47, 49, 49, 53, 55, 56, 57, 57, 62, 64, 64, 66, 66, 69, 69, 71, 74, 75, 75, 77, 79, 79, 80, 80, 83, 85, 86, 87, 141, 142, 142, 143, 214, 215, 215, 218, 219, 220, 221, 222, 223, 224, 225, 227], "q = (1/2, 0, 1/2)": [13, 13, 18, 18, 20, 20, 23, 23, 26, 26, 29, 29, 33, 33, 35, 35, 36, 36, 38, 38, 40, 40, 42, 42, 44, 44, 45, 45, 47, 47, 51, 51, 55, 55, 58, 58, 62, 62, 66, 66, 67, 67, 70, 70, 74, 74, 76, 76, 79, 79, 81, 81, 84, 84, 86, 86, 141, 141, 142, 142, 214, 214, 218, 218, 220, 220, 221, 221, 224, 224, 226, 226], "q = (0, 1/2, 1/2)": [13, 13, 18, 18, 20, 20, 25, 25, 25, 25, 28, 28, 31, 31, 37, 37, 38, 38, 38, 38, 43, 43, 44, 44, 46, 46, 48, 48, 48, 48, 50, 50, 52, 52, 58, 58, 62, 62, 64, 64, 69, 69, 70, 70, 75, 75, 75, 75, 79, 79, 79, 79, 80, 80, 82, 82, 141, 141, 142, 142, 213, 213, 214, 214, 217, 217, 220, 220, 227, 227, 230, 230], "q = (0, 1/2, 0)": [13, 13, 15, 15, 20, 20, 25, 25, 27, 27, 29, 29, 30, 30, 34, 34, 38, 38, 42, 42, 42, 42, 44, 44, 45, 45, 48, 48, 49, 49, 50, 50, 53, 53, 57, 57, 62, 62, 64, 64, 68, 68, 70, 70, 74, 74, 77, 77, 78, 78, 79, 79, 80, 80, 83, 83, 141, 141, 142, 142, 213, 213, 215, 215, 217, 217, 219, 219, 227, 227, 230, 230], "q = (1/2, 1/2, 0)": [16, 16, 20, 20, 20, 20, 24, 24, 28, 28, 32, 32, 33, 33, 33, 33, 36, 36, 40, 40, 40, 40, 44, 44, 45, 45, 45, 45, 50, 50, 51, 51, 53, 53, 58, 58, 63, 63, 63, 63, 67, 67, 71, 71, 73, 73, 76, 76, 79, 79, 80, 80, 81, 81, 84, 84, 141, 141, 142, 142, 213, 213, 216, 216, 218, 218, 223, 223, 226, 226, 228, 228], "q = (1/2, 1/2, 1/2)": [16, 16, 18, 18, 22, 22, 24, 24, 28, 28, 32, 32, 33, 33, 35, 35, 35, 35, 39, 39, 41, 41, 43, 43, 44, 44, 46, 46, 48, 48, 52, 52, 53, 53, 58, 58, 63, 63, 63, 63, 68, 68, 70, 70, 73, 73, 76, 76, 80, 80, 80, 80, 82, 82, 84, 84, 141, 141, 142, 142, 214, 214, 214, 214, 218, 218, 223, 223, 226, 226, 227, 227]}, "dispersion_cm-1": {"(ζ, 0, 0)": {"ζ = 0": [0, 0, 0, 14, 18, 18, 21, 21, 26, 27, 27, 29, 29, 33, 34, 36, 37, 38, 38, 40, 43, 43, 44, 44, 46, 46, 47, 48, 49, 49, 50, 52, 54, 55, 55, 56, 58, 64, 67, 67, 67, 68, 71, 72, 75, 75, 75, 77, 77, 77, 80, 80, 81, 82, 86, 88, 141, 142, 142, 143, 214, 215, 215, 217, 220, 221, 222, 222, 223, 223, 226, 227], "ζ = 1/4*": [8, 8, 15, 16, 18, 21, 22, 23, 24, 25, 28, 29, 30, 31, 36, 36, 37, 37, 39, 40, 40, 42, 42, 43, 45, 46, 46, 46, 47, 48, 50, 53, 53, 55, 56, 56, 61, 63, 66, 66, 67, 69, 70, 72, 73, 75, 75, 78, 78, 78, 79, 81, 82, 83, 85, 88, 141, 142, 142, 143, 214, 215, 215, 217, 220, 220, 221, 222, 223, 223, 226, 227], "ζ = 1/2": [11, 15, 17, 17, 19, 21, 21, 25, 26, 27, 27, 28, 32, 34, 35, 35, 36, 36, 38, 39, 39, 40, 42, 42, 43, 43, 44, 46, 47, 49, 49, 53, 55, 56, 57, 57, 62, 64, 64, 66, 66, 69, 69, 71, 74, 75, 75, 77, 79, 79, 80, 80, 83, 85, 86, 87, 141, 142, 142, 143, 214, 215, 215, 218, 219, 220, 221, 222, 223, 224, 225, 227]}, "(0, ζ, 0)": {"ζ = 0": [0, 0, 0, 14, 18, 18, 21, 21, 26, 27, 27, 29, 29, 34, 34, 36, 37, 38, 40, 40, 43, 43, 44, 44, 44, 46, 46, 48, 49, 49, 50, 50, 52, 55, 55, 56, 58, 64, 67, 67, 68, 68, 71, 72, 75, 75, 75, 77, 77, 77, 80, 80, 80, 82, 84, 86, 141, 142, 142, 143, 214, 214, 215, 216, 217, 220, 221, 222, 222, 224, 227, 231], "ζ = 1/4*": [8, 10, 15, 17, 18, 19, 21, 23, 25, 27, 28, 29, 30, 33, 33, 36, 37, 38, 39, 40, 43, 43, 44, 44, 45, 46, 46, 47, 48, 49, 51, 52, 52, 55, 56, 57, 59, 63, 64, 66, 67, 69, 71, 72, 74, 75, 76, 77, 77, 78, 79, 80, 80, 81, 83, 85, 141, 141, 142, 142, 213, 214, 214, 216, 216, 218, 220, 220, 225, 225, 229, 231], "ζ = 1/2": [13, 13, 15, 15, 20, 20, 25, 25, 27, 27, 29, 29, 30, 30, 34, 34, 38, 38, 42, 42, 42, 42, 44, 44, 45, 45, 48, 48, 49, 49, 50, 50, 53, 53, 57, 57, 62, 62, 64, 64, 68, 68, 70, 70, 74, 74, 77, 77, 78, 78, 79, 79, 80, 80, 83, 83, 141, 141, 142, 142, 213, 213, 215, 215, 217, 217, 219, 219, 227, 227, 230, 230]}, "(0, 0, ζ)": {"ζ = 0": [0, 0, 0, 15, 18, 18, 21, 21, 26, 27, 28, 29, 29, 33, 34, 36, 38, 38, 39, 40, 43, 43, 44, 44, 46, 46, 46, 47, 48, 49, 50, 51, 52, 55, 55, 56, 58, 64, 67, 67, 67, 68, 71, 72, 75, 75, 76, 77, 77, 77, 80, 80, 80, 81, 85, 86, 141, 142, 142, 143, 214, 214, 215, 217, 220, 221, 222, 222, 223, 224, 227, 228], "ζ = 1/4*": [5, 5, 10, 14, 15, 19, 22, 22, 24, 26, 28, 28, 30, 33, 35, 36, 37, 38, 39, 41, 43, 43, 44, 44, 45, 46, 47, 48, 48, 49, 51, 51, 52, 54, 55, 57, 58, 63, 67, 68, 68, 68, 71, 72, 75, 75, 76, 77, 77, 77, 79, 80, 80, 81, 86, 86, 141, 142, 142, 142, 214, 214, 216, 217, 219, 220, 222, 222, 223, 224, 228, 228], "ζ = 1/2": [9, 9, 11, 11, 19, 19, 21, 21, 24, 24, 27, 27, 31, 31, 36, 36, 37, 37, 40, 40, 42, 42, 44, 44, 45, 45, 47, 47, 48, 48, 52, 52, 53, 53, 56, 56, 60, 60, 67, 67, 68, 68, 71, 71, 75, 75, 77, 77, 78, 78, 79, 79, 80, 80, 86, 86, 141, 141, 142, 142, 213, 213, 217, 217, 219, 219, 222, 222, 223, 223, 228, 228]}}, "density_of_states": {"bin_width_cm-1": 20, "percent_of_modes": [7, 21, 23, 20, 7, 0, 0, 6, 0, 0, 8, 8]}, "mean_frequency_cm-1": 83, "mean_frequency_by_element_cm-1": {"Tl": 36, "Ga": 172, "I": 73}, "debye_temperature_of_the_mean_frequency_K": 160, "widest_gap_cm-1": 70, "branch_groups": [{"branches": 56, "range_cm-1": [0, 88], "kinetic_energy_percent": {"I": 72, "Tl": 21}}, {"branches": 4, "range_cm-1": [141, 143], "kinetic_energy_percent": {"I": 100}}, {"branches": 12, "range_cm-1": [213, 231], "kinetic_energy_percent": {"Ga": 71, "I": 29}}], "zero_point_energy_meV_per_atom": 15.5, "vibrational_free_energy_meV_per_atom": {"50 K": 12, "100 K": -1, "200 K": -41, "298 K": -92, "600 K": -295, "1000 K": -625}, "vibrational_entropy_J_per_K_mol_atoms": {"50 K": 16.6, "100 K": 29.9, "200 K": 45.7, "298 K": 55.4, "600 K": 72.6, "1000 K": 85.3}, "isochoric_heat_capacity_J_per_K_mol_atoms": {"50 K": 16.8, "100 K": 21.4, "200 K": 23.8, "298 K": 24.4, "600 K": 24.8, "1000 K": 24.9}, "isochoric_specific_heat_at_298_K_J_per_g_K": 0.187, "mean_on_site_force_constant_N_per_m": {"Tl": 19, "Ga": 146, "I": 59}, "rms_displacement_along_one_axis_at_298_K_Å": {"Tl": 0.238, "Ga": 0.18, "I": 0.207}, "rms_displacement_along_one_axis_at_0_K_Å": {"Tl": 0.054, "Ga": 0.05, "I": 0.053}, "rms_displacement_by_axis_at_298_K_Å": {"Tl": {"a": 0.206, "b": 0.244, "c": 0.259}, "Ga": {"a": 0.191, "b": 0.178, "c": 0.167}, "I": {"a": 0.223, "b": 0.198, "c": 0.198}}}, "structure": {"cell": {"a": 7.943, "b": 7.779, "c": 15.937, "beta": 96.55}, "sites": [["Tl", "4e", 0.2416, 0.009, 0.1402], ["Ga", "4e", 0.2575, 0.14, 0.8608], ["I", "4e", 0.0786, 0.2311, 0.4696], ["I", "4e", 0.073, 0.1023, 0.7189], ["I", "4e", 0.3621, 0.657, 0.4131], ["I", "4e", 0.4953, 0.1462, 0.3389]], "relaxed_in": "r²SCAN+rVV10", "starting_structure": "a calculated one from the Materials Project"}, "ground_state": {"method": "r²SCAN+rVV10", "program": "dft", "energy_above_hull_meV_per_atom": 0, "magnetic_order": "none"}, "notes_on_the_results": {"notes": ["The zone's boundary is listed only where a wave doubles the cell. The softest mode there has 65% of its kinetic energy on I and 27% on Tl.", "The remaining notes are on the crystal's structure and ground state.", "Learned potentials relaxed some other structures of this formula and put them higher, and DFT didn't calculate them, so one may still be lower.", "The ground state's band edges weren't searched for again with spin–orbit coupling, so its gap with that may be too wide."]}, "run_times": {"this_property": ["r²SCAN+rVV10 single point, 163 runs: from 23 s (24 atoms, 32 k-points) to 2.5 min (48 atoms, 16 k-points) on 16 vCPUs, summing to 3.3 h.", "r²SCAN DFPT permittivity and Born charges with their ground state (24 atoms, 18 k-points, further k-points of its own for the field's response): 13 min on 4 vCPUs (Intel Xeon Platinum 8124M).", "phonopy, phonon spectrum and thermal properties from given force constants (24 atoms): 3 s on 4 vCPUs (AMD EPYC).", "phonopy, phonon density of states from given force constants (24 atoms): 1 s on 4 vCPUs (AMD EPYC).", "phonopy, phonon dispersion from given force constants (24 atoms): 1 s on 4 vCPUs (AMD EPYC).", "Together these used 53 vCPU-hours."]}}